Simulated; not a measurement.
{"title": "The residual resistivity of CuAl2 (θ phase) with vacancies on sites of Al, 6.2 for each 100 of all its sites, which is 9% of its Al sites", "composition, at.%": {"Cu": 35.5, "Al": 64.5}, "the perfect crystal": "CuAl2 (θ phase), I4/mcm (140)", "series": ["The residual resistivity of CuAl2 (θ phase) with vacancies on sites of Al", "The residual resistivity of CuAl2 (θ phase) with defects, about 6 for each 100 of all the crystal's sites", "The residual resistivity of aluminides with vacancies on sites of Al, about 6 for each 100 of all the crystal's sites"], "method": "The Kubo–Greenwood formula, summed by our own script on the levels and velocities of plane-wave PAW DFT in VASP 6.6.1, in r²SCAN, PBEsol and LDA, all on structures that PBEsol relaxed at 400 eV on 2×2×2 k-points. Each method has one self-consistent run on each cell, on 8 other inequivalent k-points, at 400 eV, with a Gaussian smearing of 0.1 eV and the PBE PAW datasets Al and Cu. The runs have no spin, and no moments were tried. A periodic cell conducts perfectly by itself, so each one's conductivity, as a mean over directions, was summed with an added scattering rate η of 0.1 to 0.5 eV (a Lorentzian's half width), and fitted to 1/(ρ + aη) + cη. The result is the cells' mean ρ, and the extrapolation is our own. The atoms are at rest, so it leaves out phonons, as well as grain boundaries, surfaces, spin–orbit coupling and localisation beyond the cell.", "structures found by": "Three supercells of different shapes each had 70 Cu and 140 Al sites. In each, 13 random Al atoms were taken out. Each cell was shaken and relaxed on the learned potential PET-MAD, and PBEsol then relaxed its atoms and its cell. The disorder is frozen in, and wasn't annealed. We didn't calculate whether the crystal would hold so much, or would hold it in this form, so a real film may instead have other defects, clusters or a second phase.", "our tests": "We compared about 680 of our results with about 3 defects for each 100 sites, in PBEsol, with the dilute limit by another method and program, which they needn't match exactly. In hosts with ample carriers, about 530 defects with no spin gave a median of 0.99 times that limit, with four fifths between 0.78 and 1.22 times, and all between 0.3 and 2.5. Another 70 weak scatterers, whose limit is under 5 µΩ·cm, gave 0.8 to 2.3 times, and 34 that were run with spin 0.2 to 1.9. In semimetals and other hosts with few carriers, 46 gave 0.1 to 3.3 times. That leaves out the cases that we call unresolved and ten whose guests lay in another place, and no larger amount was compared. The functionals share these errors, so their spread is no bound on them.", "lab check": "This method narrowly passed its lab check on crystals. r²SCAN (or PBEsol, for three with moments) was off by a factor of 1.32 on average, where our limit for passing is 1.35, against the measured residual resistivities of 21 crystals with 2 to 26% of vacancies or solutes. It gave 0.6 to 1.3 times the measured value, but 3.5 times for one nitride whose perfect crystal is unstable. It put in the right order all ten pairs that differ only in amount, and whose measured values differ by over 20%. None had interstitials or exchanged atoms, and none was of NiAl, TiN, Ru, Mo, Rh or Ir.", "results": {"r²SCAN": {"the residual resistivity, in µΩ·cm": 28.0, "the same from each cell alone, µΩ·cm": [30.7, 23.7, 29.5], "the same from η of 0.2 to 0.6 eV, µΩ·cm": 29.2, "the same for the perfect crystal, which should give zero, µΩ·cm": 0.8, "states at the Fermi level, per eV and atom": 0.34, "the perfect crystal's states there": 0.29}, "PBEsol": {"the residual resistivity, in µΩ·cm": 25.5, "the same from each cell alone, µΩ·cm": [28.3, 21.6, 26.6], "the same from η of 0.2 to 0.6 eV, µΩ·cm": 26.6, "the same for the perfect crystal, which should give zero, µΩ·cm": 0.7, "states at the Fermi level, per eV and atom": 0.37, "the perfect crystal's states there": 0.31}, "LDA": {"the residual resistivity, in µΩ·cm": 25.0, "the same from each cell alone, µΩ·cm": [27.9, 21.2, 26.1], "the same from η of 0.2 to 0.6 eV, µΩ·cm": 26.1, "the same for the perfect crystal, which should give zero, µΩ·cm": 0.7, "states at the Fermi level, per eV and atom": 0.37, "the perfect crystal's states there": 0.31}}, "the methods' range, as % of their mean": 11, "the resistivity over the number of defects for each 100 of all the sites, µΩ·cm": {"r²SCAN": 4.5, "PBEsol": 4.1, "LDA": 4.0}, "each element's rough share of the states at the Fermi level within the atoms' spheres, in r²SCAN, %": {"Cu": 58, "Al": 42}, "the relaxed cells, in PBEsol": {"density, g/cm³": 4.4, "the perfect crystal's density, g/cm³": 4.49, "swelling over the perfect crystal with as many sites, % by volume (unsure by 0.5 points or more)": -2.4, "the largest principal strain of any cell against the perfect crystal, at equal volumes, % (unsure by up to 2 points)": 2.1, "rms move of the atoms from their sites, Å": 0.09, "shortest and typical distance from an atom of the first element to the nearest of the second, Å": {"Cu–Cu": [2.32, 2.36], "Cu–Al": [2.46, 2.51], "Al–Al": [2.65, 2.7]}}, "the first cell": {"vectors, Å": [[-11.928, -5.887, 4.699], [-6.049, 11.964, -4.673], [-2.955, -9.045, -11.947]], "atoms, Å": [["Al", -17.02, -2.02, -9.51], ["Al", -15.89, -5.01, -9.5], ["Al", -17.02, -3.88, -7.15], ["Al", -14.0, 0.89, -11.87], ["Al", -12.95, -2.13, -11.88], ["Al", -14.0, -1.02, -9.52], ["Al", -5.0, -8.05, -9.56], ["Al", -9.94, -0.98, -11.91], ["Al", -11.01, 1.93, -11.98], ["Al", -13.88, -4.92, -7.16], ["Al", -12.87, -9.89, -4.85], ["Al", -12.85, -8.03, -7.23], ["Al", -13.96, -6.85, -4.84], ["Al", -11.1, -2.18, -9.55], ["Al", -9.89, -7.01, -7.21], ["Al", -9.93, -5.06, -9.57], ["Al", -11.03, -3.97, -7.19], ["Al", -8.11, 0.95, -11.87], ["Al", -6.89, -3.9, -9.54], ["Al", -6.9, -2.06, -11.88], ["Al", -8.09, -0.91, -9.52], ["Al", -8.04, -5.07, -7.19], ["Al", -12.89, 1.99, -9.51], ["Al", -6.86, -8.05, -7.2], ["Al", -7.91, -7.0, -4.72], ["Al", -4.95, -1.96, -9.64], ["Al", -3.94, -6.94, -7.18], ["Al", -3.91, -5.06, -9.55], ["Al", -5.06, -3.89, -7.2], ["Al", -10.91, -8.04, -4.82], ["Al", -15.89, -0.88, -7.14], ["Al", -15.88, 0.93, -9.51], ["Al", -16.96, 2.06, -7.11], ["Al", -13.87, 1.01, -7.08], ["Al", -12.91, -2.07, -7.1], ["Al", -13.92, -0.94, -4.75], ["Al", -11.07, 3.94, -9.43], ["Al", -9.9, -0.95, -7.17], ["Al", -10.03, 1.03, -9.33], ["Al", -2.02, -5.04, -7.15], ["Al", -7.01, 2.03, -9.5], ["Al", -18.91, -1.96, -7.13], ["Al", -8.07, 5.04, -9.45], ["Al", -11.03, -2.12, -4.78], ["Al", -9.83, -6.98, -2.45], ["Al", -9.89, -5.08, -4.82], ["Al", -11.02, -3.95, -2.44], ["Al", -7.99, 1.0, -7.05], ["Al", -6.95, -3.91, -4.82], ["Al", -7.0, -1.95, -7.01], ["Al", -17.02, -1.97, -4.75], ["Al", -3.89, -0.91, -7.17], ["Al", -15.86, -4.95, -4.79], ["Al", -5.08, 2.07, -7.12], ["Al", -5.05, -1.98, -4.77], ["Al", -10.03, 4.98, -7.0], ["Al", -3.91, -5.02, -4.8], ["Al", -5.13, -3.8, -2.44], ["Al", -13.86, -4.84, -2.42], ["Al", -18.92, 2.12, -4.76], ["Al", -12.84, -8.01, -2.46], ["Al", -13.97, -6.8, -0.11], ["Al", -16.99, 3.98, -4.74], ["Al", -15.86, -0.78, -2.37], ["Al", -15.87, 0.97, -4.71], ["Al", -17.03, 2.14, -2.34], ["Al", -7.99, -5.0, -2.44], ["Al", -13.08, 1.84, -4.49], ["Al", -14.03, 5.05, -4.85], ["Al", -12.88, -2.01, -2.39], ["Al", -13.97, -0.85, -0.08], ["Al", -9.75, -0.93, -2.4], ["Al", -9.61, 0.79, -4.72], ["Al", -11.06, 2.06, -2.41], ["Al", -8.09, 6.91, -7.08], ["Al", -6.99, 3.95, -7.08], ["Al", -8.08, 4.96, -4.68], ["Al", -11.08, -2.09, -0.03], ["Al", -15.97, 5.1, -2.36], ["Al", -9.92, -4.99, -0.06], ["Al", -11.02, -3.86, 2.28], ["Al", -7.88, 1.08, -2.21], ["Al", -6.95, -3.89, -0.07], ["Al", -7.9, -0.96, -0.15], ["Al", -5.21, 3.84, -4.71], ["Al", -3.9, -0.92, -2.4], ["Al", -3.95, 1.03, -4.75], ["Al", -5.08, 2.09, -2.35], ["Al", -2.01, 1.06, -2.51], ["Al", -7.01, 8.01, -4.68], ["Al", -0.97, -2.03, -2.4], ["Al", -2.02, -1.02, 0.08], ["Al", -14.07, 7.01, -2.36], ["Al", -13.03, 1.98, -0.18], ["Al", -12.98, 3.95, -2.35], ["Al", -17.04, -3.93, -11.9], ["Al", -5.01, -2.05, -0.04], ["Al", -10.11, 4.93, -2.52], ["Al", -10.0, 6.88, -4.71], ["Al", -11.1, 8.01, -2.34], ["Al", -14.02, -5.05, -11.84], ["Al", -12.82, -9.89, -9.63], ["Al", -9.86, 1.0, 0.0], ["Al", -13.99, -6.89, -9.56], ["Al", -8.12, 6.89, -2.3], ["Al", -6.99, 3.94, -2.29], ["Al", -11.03, -3.98, -11.91], ["Al", -17.07, 4.06, 0.05], ["Al", -3.91, 5.16, -2.35], ["Al", -15.88, 1.02, 0.0], ["Al", -8.14, -0.92, -14.27], ["Al", -10.87, -7.99, -9.71], ["Al", -15.95, -0.98, -11.92], ["Al", -9.86, -11.05, -9.6], ["Al", -10.94, -9.93, -7.24], ["Al", -8.09, -5.13, -11.91], ["Al", -6.84, -10.05, -9.59], ["Al", -3.89, 0.97, -0.02], ["Al", -8.01, -6.96, -9.6], ["Al", -16.81, -7.84, -9.42], ["Al", -3.96, -6.99, -11.96], ["Al", -12.9, -1.94, 2.3], ["Al", -4.97, -3.96, -11.94], ["Al", -13.96, -11.01, -7.24], ["Al", -18.95, -3.89, -9.55], ["Al", -18.92, -2.01, -11.93], ["Al", -13.95, -12.85, -4.87], ["Cu", -17.99, -5.89, -8.35], ["Cu", -6.05, 0.02, -10.68], ["Cu", -15.01, -2.99, -10.72], ["Cu", -14.99, -2.98, -8.32], ["Cu", -12.01, -0.12, -13.08], ["Cu", -11.96, -0.06, -10.7], ["Cu", -14.88, -8.93, -6.05], ["Cu", -14.91, -8.9, -3.67], ["Cu", -11.92, -6.02, -8.39], ["Cu", -11.91, -6.03, -6.01], ["Cu", -8.96, -3.0, -10.72], ["Cu", -8.97, -3.0, -8.35], ["Cu", -8.89, -9.01, -6.03], ["Cu", -14.92, 2.94, -8.3], ["Cu", -5.97, -5.98, -8.38], ["Cu", -5.97, -5.96, -5.99], ["Cu", -17.96, 0.05, -8.32], ["Cu", -17.94, 0.06, -5.93], ["Cu", -14.97, -2.92, -5.95], ["Cu", -14.97, -2.88, -3.58], ["Cu", -11.99, -0.09, -8.32], ["Cu", -11.86, 0.03, -5.94], ["Cu", -9.05, 3.0, -10.65], ["Cu", -9.01, 3.03, -8.25], ["Cu", -11.89, -6.01, -3.64], ["Cu", -11.89, -5.99, -1.27], ["Cu", -9.02, -3.03, -5.99], ["Cu", -8.98, -3.02, -3.62], ["Cu", -6.0, -0.01, -8.31], ["Cu", -5.93, 0.04, -5.93], ["Cu", -5.92, -5.94, -3.61], ["Cu", -12.01, 6.08, -5.93], ["Cu", -3.01, -2.97, -5.99], ["Cu", -2.99, -2.97, -3.6], ["Cu", -6.01, 5.98, -8.24], ["Cu", -6.04, 5.97, -5.86], ["Cu", -14.9, 2.97, -5.91], ["Cu", -15.0, 3.06, -3.53], ["Cu", -14.98, -2.84, -1.22], ["Cu", -3.08, 3.09, -3.56], ["Cu", -11.79, -0.05, -3.58], ["Cu", -11.85, -0.02, -1.22], ["Cu", -8.98, 2.95, -5.88], ["Cu", -8.97, 2.92, -3.54], ["Cu", -11.93, -5.92, 1.11], ["Cu", -11.98, -5.88, 3.5], ["Cu", -8.99, -2.99, -1.26], ["Cu", -8.96, -2.89, 1.12], ["Cu", -5.97, 0.04, -3.57], ["Cu", -5.88, 0.01, -1.21], ["Cu", -9.04, 8.95, -5.89], ["Cu", -9.07, 8.9, -3.51], ["Cu", -15.05, 3.1, -1.15], ["Cu", -17.94, -5.97, -10.72], ["Cu", -12.1, 6.0, -3.56], ["Cu", -12.04, 5.99, -1.16], ["Cu", -11.94, 0.09, 1.15], ["Cu", -14.84, -8.98, -8.43], ["Cu", -9.07, 3.06, -1.18], ["Cu", -11.95, -6.0, -10.76], ["Cu", -6.02, 5.98, -3.5], ["Cu", -8.96, -3.03, -13.08], ["Cu", -11.93, -11.96, -8.44], ["Cu", -11.9, -11.93, -6.04], ["Cu", -8.86, -9.04, -10.8], ["Cu", -8.89, -9.02, -8.42], ["Cu", -3.03, 3.06, -1.19], ["Cu", -5.97, -5.99, -10.76], ["Cu", -9.02, 2.96, -15.43], ["Cu", -9.0, 3.0, -13.05]]}, "run_times": ["relaxations with the learned potential PET-MAD, and not DFT, 4 runs (197 to 210 atoms): 43 to 57 s each on 4 vCPUs (AMD EPYC).", "PBEsol relaxation, in VASP, 5 runs (197 to 210 atoms): 405 to 3,796 s each on 32 vCPUs (AMD EPYC, Intel Xeon).", "r²SCAN single point with optical matrix elements, in VASP, 6 runs (197 to 210 atoms): 1,344 to 2,960 s each on 32 vCPUs (AMD EPYC, Intel Xeon).", "PBEsol single point with optical matrix elements, in VASP, 6 runs (197 to 210 atoms): 1,059 to 2,200 s each on 32 vCPUs (AMD EPYC, Intel Xeon).", "LDA single point with optical matrix elements, in VASP, 6 runs (197 to 210 atoms): 1,351 to 4,737 s each on 32 vCPUs (AMD EPYC)."]}